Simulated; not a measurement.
{"formula": "Ca3Zn4", "space_group": "Cmcm", "property": "optical response and colour of a metal", "method": {"name": "r²SCAN", "program": "dft", "known_error": "In our tests on 21 metals, its reflectance near 633 nm missed the measured one by 4 percentage points in the median, but by 19 to 28 in copper, TiN and AuAl₂, and in an earlier test by 38 in VN."}, "notes": ["The spectrum is that of independent particles, without local fields or spin–orbit coupling. The free electrons' damping isn't calculated, but taken as 0.1 eV. The transitions between bands are smeared by 0.1 eV, and their lifetimes, which would smooth peaks and dips, are left out.", "A reflectance is a flat surface's at normal incidence, and the colour is that of its mirror reflection in daylight. They and ε are means over polarisations. The film is free-standing and has that mean ε, and the sunlight is AM1.5G. The sphere is far smaller than the wavelength, and a value for a range is a mean over photon energy. The dip is the lowest clear local minimum from 390 to 750 nm, and its place is only rough.", "The lowest plasmon is taken as the first energy at which ε₁ rises through zero with an ε₂ under 2, or under 5 if that zero is sharp. The strongest peak of energy loss can lie far higher. Over 8 eV ε₁ often grazes zero, so the plasmon can be many eV wide, and another zero could have counted. Its energy hasn't been tested against measurement."], "caution": "The crystal's structure or ground state is in some doubt; see the notes after the results.", "structure": {"cell": {"a": 4.443, "b": 10.786, "c": 13.729}, "sites": [["Ca", "4c", 0, 0.0218, 0.25], ["Ca", "8f", 0, 0.2686, 0.6052], ["Zn", "4a", 0, 0, 0], ["Zn", "4c", 0, 0.3251, 0.25], ["Zn", "8f", 0, 0.4427, 0.0848]], "relaxed_in": "r²SCAN", "starting_structure": "a guess, made by putting other elements into another crystal's structure, and relaxing or resizing it with learned potentials"}, "values": {"unscreened_plasma_energy_of_free_electrons_eV": 3.67, "least_unscreened_plasma_energy_over_polarisations_eV": 2.06, "polarisation_of_plasmon_and_onset": "along a", "lowest_plasmon_eV": 10.72, "interband_onset_eV": null, "reflectance_percent": {"450 nm": 55, "550 nm": 65, "633 nm": 69, "650 nm": 69}, "permittivity_at_633_nm": {"ε1": -11, "ε2": 12}, "dip_in_reflectance": {"wavelength_nm": 450, "reflectance_percent": 55}, "interband_ε2": {"0.5 eV": 85, "0.75 eV": 50, "1 eV": 33, "1.25 eV": 27, "1.5 eV": 20, "2 eV": 11, "3 eV": 6.8, "5 eV": 4.4}, "plasmonic_quality_−ε1/ε2_at_633_nm": 0.94, "colour_CIELAB": {"L*": 85, "a*": 1, "b*": 7, "C*": 7}, "sunlight_absorbed_by_an_opaque_piece_percent": 31, "daylight_through_a_10_nm_film_percent": 38, "width_of_hyperbolic_range_eV": 0.0, "absorption_of_a_small_sphere_in_water_um2_per_um3": {"400 to 700 nm": 28, "700 to 1350 nm": 4.4}, "mean_interband_ε2_from_800_to_2500_nm": 39}, "ground_state": {"method": "r²SCAN", "program": "dft", "energy_above_hull_meV_per_atom": 5, "magnetic_order": "none"}, "notes_on_the_results": {"notes": ["The free electrons' plasma energy is 3.67 eV (4.6 along a, 2.1 along b and 3.9 along c). The plasmon is given for light polarised along a, where the crystal conducts best. That polarisation's ε₁ first rises through zero at 2.78 eV, but with an ε₂ of 6.6 that is too damped to count as a plasmon. The lowest zero that is sharp, or has little loss, is the plasmon at 10.72 eV.", "Up to 8 eV, the mean ε₂ of the transitions between bands has a local peak of 4.4 at 5.0 eV. For light polarised along a, the ε₂ of the transitions between bands is already over 1 at 0.3 eV, the lowest energy that is looked at, so no onset is given. A clear window, in which it stays under 1 just above the plasmon, is looked for only where the plasmon lies under 5 eV.", "At 633 nm, depending on the polarisation, it reflects 68% along a, 66% along b and 73% along c, a contrast of 7 points.", "Between 0.5 and 5 eV, a small sphere of it in water absorbs with its most prominent peak at 3.52 eV, where its cross-section for each volume is 99 μm² per μm³ and ε is −2.4 + 2.8i for the polarisation that absorbs most. The sphere's plasmon needs ε₁ near −3.5 and a small ε₂.", "From 0.3 eV, the lowest energy that is looked at, to 1.25 eV, ε₁ is negative for one polarisation and positive for another, and that is the widest of several such stretches. But to count as hyperbolic it has to be larger in size than ε₂ in both, and no such range is 0.05 eV wide. Within that stretch it comes nearest at 0.60 eV, where ε is −87 + 62i along a, 14 + 51i along b and −73 + 106i along c.", "The remaining notes are on the crystal's structure and ground state.", "Learned potentials relaxed some other structures of this formula and put them higher, and DFT didn't calculate them, so one may still be lower."]}, "run_times": {"this_property": ["r²SCAN single point with independent-particle optics (14 atoms, 192 k-points, 203 bands, k·p interpolation between the k-points): 3.9 min on 4 vCPUs (AMD EPYC)."]}}